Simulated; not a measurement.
{"formula": "LaCe(AsO4)2", "space_group": "I-4m2", "property": "refractive index and optical absorption", "method": {"name": "r²SCAN+U by independent particles, moved to HSE06's gap, without excitons, local fields, phonons or spin–orbit coupling", "program": "dft", "known_error": "We have no test on magnets, and in our tests on 54 other crystals with direct gaps over 1.2 eV, it missed the refractive index measured below the gap by 3% on average."}, "notes": ["Spin–orbit coupling, which is left out, splits a partly filled f shell, and may change the gap and this spectrum markedly.", "The onsets share the error of HSE06's gap. We have no test on such magnets, and in our tests on 44 magnetic insulators of 3d metals HSE06 missed the measured gap by 0.7 eV on average.", "Coordinates of k are in the reciprocal axes of the conventional cell.", "The remaining notes are on the crystal's structure and ground state.", "In our tests on UO₂, CeO₂ and CeF₃, the gap in r²SCAN+U was about 1 to 3 eV too narrow (against the measured gaps in Chen and Kaltsoyannis, J. Phys. Chem. C 126, 11426, 2022; Lukens et al., Chemical Science, 2023; and Itoh et al., Journal of Luminescence, 2009).", "r²SCAN+U can choose the wrong magnetic order, or give one to a crystal that really has none."], "caution": "The crystal's structure or ground state is in some doubt; see the notes after the results.", "structure": {"cell": {"a": 7.373, "c": 6.551}, "sites": [["La", "2a", 0, 0, 0], ["Ce", "2c", 0, 0.5, 0.25], ["As", "2b", 0, 0, 0.5], ["As", "2d", 0, 0.5, 0.75], ["O", "8i", 0.1778, 0, 0.6634], ["O", "8i", 0.3234, 0, 0.0854]], "relaxed_in": "r²SCAN+U (U = 1 eV on Ce)", "starting_structure": "a calculated one from the Alexandria database"}, "values": {"refractive_index_at_long_wavelengths": 1.78, "electronic_permittivity": 3.16, "refractive_index_at_589_nm": 1.8, "refractive_index_at_589_nm_by_polarisation": {"across c": 1.77, "along c": 1.85}, "birefringence_at_long_wavelengths": 0.072, "birefringence_at_589_nm": 0.074, "abbe_number": 57, "onset_of_direct_absorption_at_1_per_μm_eV": 4.98, "onset_above_band_gap_eV": 1.33, "onset_of_direct_absorption_at_10_per_μm_eV": 7.36, "direct_absorption_at_589_nm_per_μm": 0, "efficiency_of_an_ideal_solar_cell_0.5_μm_thick_by_direct_absorption_percent": 0.0}, "ground_state": {"method": "r²SCAN+U", "program": "dft", "energy_above_hull_meV_per_atom": 12, "magnetic_order": "ferromagnetic", "kind_of_order_is_decided_in_this_method": false}, "notes_on_the_results": {"notes": ["Every transition is moved up by 1.72 eV, which makes the least direct gap 3.66 eV, as in HSE06. That is also its band gap, to within 0.02 eV.", "The transition across r²SCAN+U's least direct gap, at a point near k = (0, 0, 0.61), is forbidden or nearly so: its Kane energy 2|p|²/m is under 0.01 eV. No transition at that point up to 3.0 eV higher has a mean Kane energy of 1 eV.", "Direct absorption that is under 1 per μm, but can still matter in a thick piece, begins at the least direct gap of 3.66 eV.", "The polarisations' onsets lie close together: their spread, from where one reaches 1 per μm to where all do, is 0.01 eV.", "Up to 11 eV, the mean ε₂, smoothed by 0.1 eV, has a peak of 4.5 at 10.4 eV.", "In a magnet one shift for all transitions is crude, and those within an ion's own shell, which colour many such crystals, are missing. r²SCAN+U misplaces the f levels of La and Ce, so the transitions from or to them are unreliable.", "The remaining notes are on the crystal's structure and ground state.", "The magnetic order is undecided, since the lowest states are too close to rank with confidence."]}, "run_times": {"this_property": ["HSE06 single point with band energies (12 atoms, 45 k-points, bands at 5 k-points, spin-polarised): 11 min on 16 vCPUs (Intel Xeon).", "r²SCAN+U single point with independent-particle optics, 2 runs (12 atoms, 6×6×6 k-mesh, spin-polarised): 98 s (1 k-point for the optics, 42 empty bands) and 10 min (62 empty bands, k·p interpolation between the k-points) on 4 vCPUs (Intel Xeon).", "Together these used 3.6 vCPU-hours."]}}